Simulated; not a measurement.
{"series": "Responses to fields and strains: GaN with n Ca on cation sites and n Zr on cation sites, in a cell of 48 formula units, as a film at 0% strain", "what_changes": "the number n", "about": "These values are gathered from the members' own records, and the series may have further members that aren't given here. A pair of members is compared in the methods that have both. The methods disagree on it if two put it in opposite orders, each by more than any stated margin, and it's otherwise too close to tell if one is within that margin. Signs are counted likewise. A percentage is null where the mean size is within the margin. Agreement between methods doesn't show that they're right.", "quantities": [{"quantity": "the wurtzite phase's static permittivity along c", "methods_and_checks": ["DFT, for one domain at 0 K, from structures that the learned potential PET-MAD proposed. Each functional has its own relaxations. Against measurements, the static permittivity of stress-free cells in r²SCAN+rVV10 had errors of +0 to +1% (2 values) in GaN."], "members": [{"member": "n = 0 (Ga48N48)", "r²SCAN+rVV10": 10.54, "r²SCAN": 10.63, "PBEsol": 11.19, "LDA": 10.7}, {"member": "n = 4 (Ga40Ca4Zr4N48)", "r²SCAN+rVV10": 12.61, "r²SCAN": 12.73, "PBEsol": 13.45, "LDA": 12.94}, {"member": "n = 8 (Ga32Ca8Zr8N48)", "r²SCAN+rVV10": 14.35, "r²SCAN": 14.63, "PBEsol": 15.21, "LDA": 14.66}], "agreement": {"margin": 0.05, "all methods": {"on_each_member's_sign": {"agree": 3, "disagree": 0}, "on_each_pair's_order": {"agree": 3, "disagree": 0}}, "r²SCAN against r²SCAN+rVV10": {"on_each_member's_sign": {"agree": 3, "disagree": 0}, "on_each_pair's_order": {"agree": 3, "disagree": 0}, "mean_difference": 0.163, "mean_absolute_difference_as_percent_of_the_mean_size": 1.3, "mean_absolute_difference_in_changes_between_members_as_percent_of_their_mean_size": 5.0}, "PBEsol against r²SCAN+rVV10": {"on_each_member's_sign": {"agree": 3, "disagree": 0}, "on_each_pair's_order": {"agree": 3, "disagree": 0}, "mean_difference": 0.783, "mean_absolute_difference_as_percent_of_the_mean_size": 6.3, "mean_absolute_difference_in_changes_between_members_as_percent_of_their_mean_size": 5.5}, "LDA against r²SCAN+rVV10": {"on_each_member's_sign": {"agree": 3, "disagree": 0}, "on_each_pair's_order": {"agree": 3, "disagree": 0}, "mean_difference": 0.267, "mean_absolute_difference_as_percent_of_the_mean_size": 2.1, "mean_absolute_difference_in_changes_between_members_as_percent_of_their_mean_size": 4.5}}}, {"quantity": "the wurtzite phase's e33, in C/m²", "methods_and_checks": ["DFT, for one domain at 0 K, from structures that the learned potential PET-MAD proposed. Each functional has its own relaxations. This quantity wasn't checked against measurements in GaN."], "members": [{"member": "n = 0 (Ga48N48)", "r²SCAN+rVV10": 0.79, "r²SCAN": 0.73, "PBEsol": 0.75, "LDA": 0.81}, {"member": "n = 4 (Ga40Ca4Zr4N48)", "r²SCAN+rVV10": 1.14, "r²SCAN": 1.07, "PBEsol": 1.12, "LDA": 1.2}, {"member": "n = 8 (Ga32Ca8Zr8N48)", "r²SCAN+rVV10": 1.5, "r²SCAN": 1.37, "PBEsol": 1.48, "LDA": 1.63}], "agreement": {"margin": 0.015, "all methods": {"on_each_member's_sign": {"agree": 3, "disagree": 0}, "on_each_pair's_order": {"agree": 3, "disagree": 0}}, "r²SCAN against r²SCAN+rVV10": {"on_each_member's_sign": {"agree": 3, "disagree": 0}, "on_each_pair's_order": {"agree": 3, "disagree": 0}, "mean_difference": -0.0867, "mean_absolute_difference_as_percent_of_the_mean_size": 7.6, "mean_absolute_difference_in_changes_between_members_as_percent_of_their_mean_size": 9.9}, "PBEsol against r²SCAN+rVV10": {"on_each_member's_sign": {"agree": 3, "disagree": 0}, "on_each_pair's_order": {"agree": 3, "disagree": 0}, "mean_difference": -0.0267, "mean_absolute_difference_as_percent_of_the_mean_size": 2.3, "mean_absolute_difference_in_changes_between_members_as_percent_of_their_mean_size": 2.8}, "LDA against r²SCAN+rVV10": {"on_each_member's_sign": {"agree": 3, "disagree": 0}, "on_each_pair's_order": {"agree": 3, "disagree": 0}, "mean_difference": 0.07, "mean_absolute_difference_as_percent_of_the_mean_size": 6.1, "mean_absolute_difference_in_changes_between_members_as_percent_of_their_mean_size": 15.5}}}, {"quantity": "the wurtzite phase's d33 with its plane clamped, in pm/V", "methods_and_checks": ["DFT, for one domain at 0 K, from structures that the learned potential PET-MAD proposed. Each functional has its own relaxations. This quantity wasn't checked against measurements in GaN."], "members": [{"member": "n = 0 (Ga48N48)", "r²SCAN+rVV10": 1.96, "r²SCAN": 1.82, "PBEsol": 1.96, "LDA": 1.98}, {"member": "n = 4 (Ga40Ca4Zr4N48)", "r²SCAN+rVV10": 3.83, "r²SCAN": 3.65, "PBEsol": 4.01, "LDA": 4.04}, {"member": "n = 8 (Ga32Ca8Zr8N48)", "r²SCAN+rVV10": 6.95, "r²SCAN": 6.38, "PBEsol": 7.24, "LDA": 7.6}], "agreement": {"margin": 0.05, "all methods": {"on_each_member's_sign": {"agree": 3, "disagree": 0}, "on_each_pair's_order": {"agree": 3, "disagree": 0}}, "r²SCAN against r²SCAN+rVV10": {"on_each_member's_sign": {"agree": 3, "disagree": 0}, "on_each_pair's_order": {"agree": 3, "disagree": 0}, "mean_difference": -0.297, "mean_absolute_difference_as_percent_of_the_mean_size": 7.0, "mean_absolute_difference_in_changes_between_members_as_percent_of_their_mean_size": 8.6}, "PBEsol against r²SCAN+rVV10": {"on_each_member's_sign": {"agree": 3, "disagree": 0}, "on_each_pair's_order": {"agree": 3, "disagree": 0}, "mean_difference": 0.157, "mean_absolute_difference_as_percent_of_the_mean_size": 3.7, "mean_absolute_difference_in_changes_between_members_as_percent_of_their_mean_size": 5.8}, "LDA against r²SCAN+rVV10": {"on_each_member's_sign": {"agree": 3, "disagree": 0}, "on_each_pair's_order": {"agree": 3, "disagree": 0}, "mean_difference": 0.293, "mean_absolute_difference_as_percent_of_the_mean_size": 6.9, "mean_absolute_difference_in_changes_between_members_as_percent_of_their_mean_size": 12.6}}}, {"quantity": "the wurtzite phase's thickness coupling kt², in %", "methods_and_checks": ["DFT, for one domain at 0 K, from structures that the learned potential PET-MAD proposed. Each functional has its own relaxations. This quantity wasn't checked against measurements in GaN."], "members": [{"member": "n = 0 (Ga48N48)", "r²SCAN+rVV10": 1.6, "r²SCAN": 1.4, "PBEsol": 1.5, "LDA": 1.7}, {"member": "n = 4 (Ga40Ca4Zr4N48)", "r²SCAN+rVV10": 3.8, "r²SCAN": 3.3, "PBEsol": 3.6, "LDA": 4.1}, {"member": "n = 8 (Ga32Ca8Zr8N48)", "r²SCAN+rVV10": 7.6, "r²SCAN": 6.3, "PBEsol": 7.4, "LDA": 8.7}], "agreement": {"margin": 0.15, "all methods": {"on_each_member's_sign": {"agree": 3, "disagree": 0}, "on_each_pair's_order": {"agree": 3, "disagree": 0}}, "r²SCAN against r²SCAN+rVV10": {"on_each_member's_sign": {"agree": 3, "disagree": 0}, "on_each_pair's_order": {"agree": 3, "disagree": 0}, "mean_difference": -0.667, "mean_absolute_difference_as_percent_of_the_mean_size": 15.4, "mean_absolute_difference_in_changes_between_members_as_percent_of_their_mean_size": 18.3}, "PBEsol against r²SCAN+rVV10": {"on_each_member's_sign": {"agree": 3, "disagree": 0}, "on_each_pair's_order": {"agree": 3, "disagree": 0}, "mean_difference": -0.167, "mean_absolute_difference_as_percent_of_the_mean_size": 3.8, "mean_absolute_difference_in_changes_between_members_as_percent_of_their_mean_size": 1.7}, "LDA against r²SCAN+rVV10": {"on_each_member's_sign": {"agree": 3, "disagree": 0}, "on_each_pair's_order": {"agree": 3, "disagree": 0}, "mean_difference": 0.5, "mean_absolute_difference_as_percent_of_the_mean_size": 11.5, "mean_absolute_difference_in_changes_between_members_as_percent_of_their_mean_size": 16.7}}}, {"quantity": "the wurtzite phase's C33, in GPa", "methods_and_checks": ["DFT, for one domain at 0 K, from structures that the learned potential PET-MAD proposed. Each functional has its own relaxations. Against measurements, the stiffness of stress-free cells in r²SCAN+rVV10 had errors of −2 to +5% (5 values) in GaN."], "members": [{"member": "n = 0 (Ga48N48)", "r²SCAN+rVV10": 404.0, "r²SCAN": 399.0, "PBEsol": 382.0, "LDA": 409.0}, {"member": "n = 4 (Ga40Ca4Zr4N48)", "r²SCAN+rVV10": 296.0, "r²SCAN": 294.0, "PBEsol": 280.0, "LDA": 297.0}, {"member": "n = 8 (Ga32Ca8Zr8N48)", "r²SCAN+rVV10": 216.0, "r²SCAN": 215.0, "PBEsol": 204.0, "LDA": 214.0}], "agreement": {"margin": 1.5, "all methods": {"on_each_member's_sign": {"agree": 3, "disagree": 0}, "on_each_pair's_order": {"agree": 3, "disagree": 0}}, "r²SCAN against r²SCAN+rVV10": {"on_each_member's_sign": {"agree": 3, "disagree": 0}, "on_each_pair's_order": {"agree": 3, "disagree": 0}, "mean_difference": -2.67, "mean_absolute_difference_as_percent_of_the_mean_size": 0.9, "mean_absolute_difference_in_changes_between_members_as_percent_of_their_mean_size": 2.1}, "PBEsol against r²SCAN+rVV10": {"on_each_member's_sign": {"agree": 3, "disagree": 0}, "on_each_pair's_order": {"agree": 3, "disagree": 0}, "mean_difference": -16.7, "mean_absolute_difference_as_percent_of_the_mean_size": 5.5, "mean_absolute_difference_in_changes_between_members_as_percent_of_their_mean_size": 5.3}, "LDA against r²SCAN+rVV10": {"on_each_member's_sign": {"agree": 3, "disagree": 0}, "on_each_pair's_order": {"agree": 3, "disagree": 0}, "mean_difference": 1.33, "mean_absolute_difference_as_percent_of_the_mean_size": 0.9, "mean_absolute_difference_in_changes_between_members_as_percent_of_their_mean_size": 3.7}}}]}